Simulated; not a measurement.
{"formula": "Cu2ZrTeSeS", "space_group": "C2/m", "property": "phonon spectrum", "method": {"name": "harmonic phonons by finite displacements in r²SCAN", "program": "The DFT code for the forces and phonopy 4.13 for the interpolation, with our own scripts for the force constants and sums", "known_error": "In our tests of r²SCAN on insulators without moments, the highest optical frequency at Γ, without any longitudinal shift, was typically 1.3% from the measured one (91 crystals) and the entropy at 298 K 1.2% (62), with nine in ten within about 6 and 4%, but one soft polar mode was 30% too low."}, "notes": ["The force constants are from frozen waves at 6 distinct wavevectors, on a superlattice that is at least 7 Å across. The softest waves were calculated again with more k-points.", "On a superlattice under 10 Å across the displacements may be off by 5% or more, since it has few of the long waves on which they rest.", "The sums over the modes are given whether or not the crystal survives to each temperature, and leave out anharmonicity and thermal expansion.", "An instability between the calculated wavevectors could be missed, as could a weak one to a uniform strain.", "The Debye temperature is that of a Debye spectrum with the same mean frequency, and can lie far from the usual one, which rests on the sound waves.", "The dispersion's lines are in the reciprocal axes of the conventional cell, and run from Γ up to the wave that doubles the primitive cell. A point with * is interpolated, which is least sure for the lowest branches, and can make a real mode imaginary. On a superlattice under 10 Å across, a low mode with * can be off by half or more, as one was in our test of HfVGe. Without the LO–TO splitting, its longitudinal modes may be too low at ζ = 0, and any interpolated point is less sure.", "Wavevectors q are in the reciprocal axes of the conventional cell.", "The values leave out spin–orbit coupling.", "The remaining notes are on the crystal's structure and ground state.", "r²SCAN puts Cu's and Ag's filled d levels too high, so such a compound's gap is typically 0.6 to 1.1 eV too narrow, and can close."], "caution": "Some of these results are doubtful; see the notes after them.", "values": {"has_imaginary_modes": false, "highest_frequency_cm-1": 377, "optical_frequencies_at_gamma_cm-1": [50, 64, 66, 70, 84, 88, 100, 100, 103, 110, 116, 116, 119, 134, 135, 143, 145, 154, 168, 176, 177, 188, 190, 192, 194, 234, 237, 251, 251, 277, 279, 367, 373], "frequencies_at_zone_boundary_cm-1": {"q = (1, 0, 0)": [21, 26, 40, 47, 60, 67, 72, 88, 88, 96, 100, 104, 104, 111, 116, 120, 130, 141, 143, 143, 159, 167, 173, 180, 186, 192, 192, 193, 237, 242, 251, 251, 279, 281, 368, 372], "q = (1, 0, 1/2)": [26, 33, 43, 57, 65, 69, 70, 81, 86, 91, 102, 104, 110, 112, 118, 122, 126, 135, 138, 144, 162, 166, 173, 184, 186, 192, 193, 194, 234, 235, 251, 251, 276, 281, 371, 375], "q = (0, 0, 1/2)": [27, 30, 41, 53, 62, 66, 68, 86, 96, 98, 100, 103, 104, 112, 117, 118, 128, 135, 138, 143, 158, 170, 176, 178, 188, 191, 192, 194, 233, 237, 251, 251, 279, 279, 368, 377], "q = (1/2, 1/2, 0)": [65, 68, 76, 80, 83, 84, 94, 104, 106, 111, 112, 117, 119, 122, 131, 132, 134, 134, 144, 144, 156, 156, 168, 173, 192, 194, 204, 205, 229, 234, 265, 267, 275, 276, 360, 362], "q = (1/2, 1/2, 1/2)": [66, 69, 76, 78, 82, 83, 92, 97, 100, 106, 108, 120, 120, 122, 132, 133, 134, 135, 143, 143, 165, 166, 168, 174, 189, 190, 204, 205, 230, 234, 265, 267, 276, 277, 362, 364]}, "dispersion_cm-1": {"(ζ, 0, 0)": {"ζ = 0": [0, 0, 0, 50, 64, 65, 70, 84, 88, 100, 101, 103, 110, 116, 116, 119, 134, 135, 143, 145, 154, 168, 176, 177, 188, 190, 192, 194, 234, 237, 251, 251, 277, 279, 367, 373], "ζ = 1/2*": [14, 16, 35, 46, 54, 66, 78, 87, 88, 97, 100, 104, 106, 114, 116, 119, 130, 139, 143, 144, 157, 168, 173, 179, 187, 191, 192, 194, 236, 239, 251, 251, 278, 280, 368, 372], "ζ = 1": [21, 26, 40, 47, 60, 67, 72, 88, 88, 96, 100, 104, 104, 111, 116, 120, 130, 141, 143, 143, 159, 167, 173, 180, 186, 192, 192, 193, 237, 242, 251, 251, 279, 281, 368, 372]}, "(0, ζ, 0)": {"ζ = 0": [0, 0, 0, 50, 64, 65, 70, 84, 88, 100, 101, 103, 110, 116, 116, 119, 134, 135, 143, 145, 154, 168, 176, 177, 188, 190, 192, 194, 234, 237, 251, 251, 277, 279, 367, 373], "ζ = 1/2*": [66, 68, 76, 80, 83, 85, 94, 105, 106, 111, 112, 118, 118, 123, 131, 132, 134, 134, 144, 144, 155, 156, 168, 173, 193, 194, 204, 205, 229, 234, 265, 267, 275, 276, 360, 362], "ζ = 1": [21, 26, 40, 47, 60, 67, 72, 88, 88, 96, 100, 104, 104, 111, 116, 120, 130, 141, 143, 143, 159, 167, 173, 180, 186, 192, 192, 193, 237, 242, 251, 251, 279, 281, 368, 372]}, "(0, 0, ζ)": {"ζ = 0": [0, 0, 0, 50, 64, 65, 70, 84, 88, 100, 101, 103, 110, 116, 116, 119, 134, 135, 143, 145, 154, 168, 176, 177, 188, 190, 192, 194, 234, 237, 251, 251, 277, 279, 367, 373], "ζ = 1/4*": [19, 19, 34, 47, 62, 66, 72, 86, 87, 100, 101, 104, 109, 111, 117, 119, 132, 135, 141, 144, 156, 169, 176, 178, 186, 192, 193, 194, 234, 236, 251, 251, 278, 279, 368, 375], "ζ = 1/2": [27, 30, 41, 53, 62, 66, 68, 86, 96, 98, 100, 103, 104, 112, 117, 118, 128, 135, 138, 143, 158, 170, 176, 178, 188, 191, 192, 194, 233, 237, 251, 251, 279, 279, 368, 377]}}, "density_of_states": {"bin_width_cm-1": 20, "percent_of_modes": [0, 2, 4, 9, 9, 15, 12, 7, 8, 7, 4, 6, 3, 7, 0, 0, 0, 0, 6]}, "mean_frequency_cm-1": 159, "mean_frequency_by_element_cm-1": {"Cu": 127, "Zr": 167, "Te": 119, "Se": 149, "S": 264}, "debye_temperature_of_the_mean_frequency_K": 305, "widest_gap_cm-1": 79, "branch_groups": [{"branches": 28, "range_cm-1": [0, 213], "kinetic_energy_percent": {"Cu": 40, "Te": 21, "Se": 18, "Zr": 16}}, {"branches": 2, "range_cm-1": [223, 242], "kinetic_energy_percent": {"Zr": 50, "Se": 40}}, {"branches": 2, "range_cm-1": [251, 267], "kinetic_energy_percent": {"S": 84, "Cu": 13}}, {"branches": 2, "range_cm-1": [275, 281], "kinetic_energy_percent": {"S": 83, "Cu": 14}}, {"branches": 2, "range_cm-1": [360, 377], "kinetic_energy_percent": {"S": 75, "Zr": 22}}], "zero_point_energy_meV_per_atom": 29.6, "vibrational_free_energy_meV_per_atom": {"50 K": 29, "100 K": 24, "200 K": 3, "298 K": -29, "600 K": -170, "1000 K": -416}, "vibrational_entropy_J_per_K_mol_atoms": {"50 K": 4.4, "100 K": 13.0, "200 K": 26.6, "298 K": 35.7, "600 K": 52.6, "1000 K": 65.2}, "isochoric_heat_capacity_J_per_K_mol_atoms": {"50 K": 8.4, "100 K": 16.5, "200 K": 22.0, "298 K": 23.5, "600 K": 24.6, "1000 K": 24.8}, "isochoric_specific_heat_at_298_K_J_per_g_K": 0.309, "mean_on_site_force_constant_N_per_m": {"Cu": 72, "Zr": 185, "Te": 120, "Se": 119, "S": 146}, "rms_displacement_along_one_axis_at_298_K_Å": {"Cu": 0.119, "Zr": 0.093, "Te": 0.091, "Se": 0.1, "S": 0.102}, "rms_displacement_along_one_axis_at_0_K_Å": {"Cu": 0.051, "Zr": 0.039, "Te": 0.037, "Se": 0.043, "S": 0.051}, "rms_displacement_by_axis_at_298_K_Å": {"Cu": {"a": 0.121, "b": 0.119, "c": 0.121}, "Zr": {"a": 0.09, "b": 0.091, "c": 0.098}, "Te": {"a": 0.091, "b": 0.091, "c": 0.092}, "Se": {"a": 0.102, "b": 0.095, "c": 0.107}, "S": {"a": 0.101, "b": 0.103, "c": 0.102}}}, "structure": {"cell": {"a": 19.97, "b": 3.934, "c": 7.288, "beta": 103.36}, "sites": [["Cu", "4i", 0.0506, 0, 0.155], ["Cu", "4i", 0.2888, 0, 0.5803], ["Zr", "4i", 0.3604, 0, 0.9678], ["Te", "4i", 0.252, 0, 0.2197], ["Se", "4i", 0.0719, 0, 0.8276], ["S", "4i", 0.4068, 0, 0.6901]], "relaxed_in": "r²SCAN", "starting_structure": "a calculated one from the Open Quantum Materials Database"}, "ground_state": {"method": "r²SCAN", "program": "dft", "energy_above_hull_meV_per_atom": 44, "magnetic_order": "none"}, "notes_on_the_results": {"notes": ["With so small a gap the electrons are smeared by 0.15 eV, as a metal's are, which can put some of them across it.", "The band gap in r²SCAN is too small for Born charges, so the LO–TO splitting is left out near Γ, and the top of each band of modes may be too low. So may the highest frequency, and any gap between the bands may be too wide or not be real.", "The zone's boundary is listed only where a wave doubles the cell. The softest mode there has 39% of its kinetic energy on Te, 27% on Cu and 19% on Zr, and moves the atoms mostly along c."]}, "run_times": {"this_property": ["r²SCAN single point, 134 runs: from 17 s (12 atoms, 256 k-points) to 8.3 min (24 atoms, 320 k-points) on 16 vCPUs, summing to 4.5 h.", "phonopy, phonon spectrum and thermal properties from given force constants (12 atoms): 2 s on 4 vCPUs (AMD EPYC).", "phonopy, phonon density of states from given force constants (12 atoms): 1 s on 4 vCPUs (AMD EPYC).", "phonopy, phonon dispersion from given force constants (12 atoms): 1 s on 4 vCPUs (AMD EPYC).", "Together these used 72 vCPU-hours."]}}